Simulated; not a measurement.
{"formula": "Cs4InBr7", "space_group": "C2", "property": "electric field gradients and quadrupole couplings", "method": {"name": "r²SCAN+rVV10", "program": "dft", "known_error": "In our tests on 74 crystals, 83 quadrupole couplings of various elements lay typically 10% from the measured ones, and within 25% four times in five, though small ones can be far off."}, "notes": ["The gradients are for atoms at rest. Vzz is the tensor's principal value of largest size. A coupling is the size of eQVzz/h, for the isotope's tabulated quadrupole moment Q (Stone, IAEA, INDC(NDS)-0833, 2021). A site's number counts its element's sites in the structure's order.", "Spin–orbit coupling is left out, which can move the gradients at and beside In. In our tests it moved some heavy elements' by next to nothing, and Bi's in Bi₂Se₃ by over half.", "The remaining notes are on the crystal's structure and ground state.", "The gap of a halide in r²SCAN+rVV10 is typically 25 to 35% too narrow, by our tests."], "caution": "Some of these results are doubtful; see the notes after them.", "values": {"sites": {"Cs1": {"Vzz_1e21_V_per_m2": 2.21, "asymmetry": 0.62, "isotope": "133Cs", "quadrupole_coupling_size_MHz": 0.183, "highest_NQR_line_MHz": 0.038}, "Cs2": {"Vzz_1e21_V_per_m2": -4.63, "asymmetry": 0.93, "isotope": "133Cs", "quadrupole_coupling_size_MHz": 0.384, "highest_NQR_line_MHz": 0.075}, "In": {"Vzz_1e21_V_per_m2": 9.47, "asymmetry": 0.56, "isotope": "115In", "quadrupole_coupling_size_MHz": 177, "highest_NQR_line_MHz": 28.7}, "Br1": {"Vzz_1e21_V_per_m2": 36.9, "asymmetry": 0.16, "Vzz_axis": "along b (towards a neighbouring In)", "isotope": "79Br", "quadrupole_coupling_size_MHz": 276, "highest_NQR_line_MHz": 138}, "Br2": {"Vzz_1e21_V_per_m2": 19.2, "asymmetry": 0.15, "Vzz_axis": "towards a neighbouring In", "isotope": "79Br", "quadrupole_coupling_size_MHz": 144, "highest_NQR_line_MHz": 72.0}, "Br3": {"Vzz_1e21_V_per_m2": 4.06, "asymmetry": 0.34, "Vzz_axis": "at 90° to its shortest bond (to Cs)", "isotope": "79Br", "quadrupole_coupling_size_MHz": 30.3, "highest_NQR_line_MHz": 15.4}, "Br4": {"Vzz_1e21_V_per_m2": 36.0, "asymmetry": 0.09, "Vzz_axis": "towards a neighbouring In", "isotope": "79Br", "quadrupole_coupling_size_MHz": 269, "highest_NQR_line_MHz": 135}}}, "structure": {"cell": {"a": 15.154, "b": 7.209, "c": 10.54, "beta": 119.48}, "sites": [["Cs", "4c", 0.1314, 0.0105, 0.821], ["Cs", "4c", 0.1498, 0.5, 0.5138], ["In", "2a", 0, 0.4889, 0], ["Br", "2a", 0, 0.8389, 0], ["Br", "4c", 0.0947, 0.5047, 0.828], ["Br", "4c", 0.1203, 0.9985, 0.4773], ["Br", "4c", 0.1456, 0.2925, 0.1831]], "relaxed_in": "r²SCAN+rVV10", "starting_structure": "a calculated one from the Alexandria database"}, "ground_state": {"method": "r²SCAN+rVV10", "program": "dft", "energy_above_hull_meV_per_atom": 84, "magnetic_order": "none"}, "notes_on_the_results": {"notes": ["By Löwdin's projections, Br1's p orbital along the axis of Vzz holds 1.56 electrons, and the two across it 1.88 each on average; Br2's p orbital along the axis of Vzz holds 1.69 electrons, and the two across it 1.85 each on average; Br4's p orbital along the axis of Vzz holds 1.57 electrons, and the two across it 1.88 each on average. These counts move charge from anions to cations, so they compare only between sites with like neighbours, and to about 0.03 electron. In our tests such counts followed large changes of a gradient, but not always those of about 10%.", "Where the asymmetry is near 1, Vzz's sign and axis say little."]}, "run_times": {"this_property": ["r²SCAN+rVV10 single point with electric field gradients (12 atoms, 100 k-points): 18 s on 16 vCPUs (Intel Xeon).", "r²SCAN+rVV10 single point (12 atoms, 100 k-points): 32 s on 16 vCPUs (Intel Xeon).", "Together these used 13 vCPU-minutes."]}}